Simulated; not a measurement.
{"formula": "SrTaO3", "space_group": "P4/mbm", "property": "plasma frequency and Fermi velocity", "method": {"name": "r²SCAN", "program": "The DFT code and BoltzTraP2 26.3.1", "known_error": "In our tests on 28 metals, its plasma frequencies missed the measured ones by 13% in the median and were mostly too high, most of all in the magnets Fe and FeSn, at 1.7 and 2.6 times the measured."}, "notes": ["BoltzTraP2 interpolated the bands from 164 irreducible k-points. The sums over the Fermi surface are at 300 K, without spin–orbit coupling. The plasma frequency is Drude's, unscreened. All electrons are taken to have one mean free path λ, which isn't calculated. Correlations that make electrons heavier are left out."], "values": {"plasma_frequency_eV": 4.89, "rms_fermi_velocity_1e5_m_per_s": 7.06, "resistivity_times_mean_free_path_1e-16_ohm_m2": 14.7, "lowest_plasma_frequency_eV": 4.81, "highest_plasma_frequency_eV": 5.06, "resistivity_times_mean_free_path_along_best_axis_1e-16_ohm_m2": 14.0, "resistivity_times_mean_free_path_along_worst_axis_1e-16_ohm_m2": 15.1}, "structure": {"cell": {"a": 5.68, "c": 4.047}, "sites": [["Sr", "2c", 0, 0.5, 0.5], ["Ta", "2a", 0, 0, 0], ["O", "2b", 0, 0, 0.5], ["O", "4g", 0.2252, 0.7252, 0]], "relaxed_in": "r²SCAN", "starting_structure": "a calculated one from the Alexandria database"}, "ground_state": {"method": "r²SCAN", "program": "dft", "energy_above_hull_meV_per_atom": 72, "magnetic_order": "none"}, "notes_on_the_results": {"notes": ["The plasma frequency is 4.81 eV in the ab plane and 5.06 along c, with a root mean square of 4.89. On their own k-mesh, these sums have 0.24 states per eV and atom at the Fermi level.", "The resistivity times λ is 15.1 × 10⁻¹⁶ Ω m² in the ab plane and 14.0 along c, with a harmonic mean of 14.7."]}, "run_times": {"this_property": ["r²SCAN single point with band energies (10 atoms, 350 k-points, bands at 69 k-points): 13 s on 4 vCPUs (AMD EPYC).", "r²SCAN single point with band energies, 2 runs (10 atoms, 350 k-points): 8 s (bands at 164 k-points) and 11 s (bands at 320 k-points) on 16 vCPUs (AMD EPYC).", "BoltzTraP2, band interpolation and Boltzmann transport, 2 runs (10 atoms, 4 bands): 7 s (69 irreducible k-points) and 7 s (164 irreducible k-points) on 4 vCPUs (AMD EPYC).", "Together these used 6.9 vCPU-minutes."]}}